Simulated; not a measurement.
{"formula": "Rb2CaCeO4", "space_group": "P2/m", "property": "effective masses", "method": {"name": "r²SCAN without spin–orbit coupling or phonons, as the bare bands' conductivity masses, averaged over each edge's carriers at 300 K", "program": "The DFT code and BoltzTraP2 26.3.1"}, "notes": ["A carrier's mass is the harmonic mean over directions.", "The distance to the next band is the least at one k-point, among the states within 0.1 eV of the edge.", "A density-of-states mass gives the effective density of states at 300 K, and can lie under the conductivity mass where a band isn't parabolic.", "Values are capped at 50 mₑ. A heavier mass is only rough, and the interpolation's noise can make it far too light.", "Coordinates of k are in the reciprocal axes of the conventional cell.", "The remaining notes are on the crystal's structure and ground state.", "The gap in r²SCAN is typically 20 to 30% too narrow, by our tests."], "caution": "Some of these results are doubtful; see the notes after them.", "structure": {"cell": {"a": 6.07, "b": 3.595, "c": 6.788, "beta": 107.36}, "sites": [["Rb", "1a", 0, 0, 0], ["Rb", "1e", 0.5, 0.5, 0], ["Ca", "1f", 0, 0.5, 0.5], ["Ce", "1g", 0.5, 0, 0.5], ["O", "2m", 0.2483, 0, 0.6757], ["O", "2n", 0.285, 0.5, 0.3197]], "relaxed_in": "r²SCAN", "starting_structure": "a calculated one from the Alexandria database"}, "values": {"electron_mass_mₑ": 29, "electron_masses_by_direction_mₑ": {"along b": 11, "at 8° from c": "over 50", "at 8° from the normal to the bc plane": "over 50"}, "electron_density_of_states_mass_mₑ": 22, "effective_density_of_conduction_states_at_300_K_per_cm3": 2.5e+21, "conduction_bottom_at": "zone-boundary point k = (0, 0, 0.5)", "distance_to_the_next_conduction_band_eV": 0.12, "hole_mass_mₑ": 2.1, "hole_masses_by_direction_mₑ": {"at 8° from [10−1]": 0.98, "along b": 4.8, "along [101]": 5.7}, "hole_density_of_states_mass_mₑ": 2.7, "effective_density_of_valence_states_at_300_K_per_cm3": 1.1e+20, "valence_top_at": "zone-boundary point k = (0.5, 0.5, −0.5)", "distance_to_the_next_valence_band_eV": 0.3}, "ground_state": {"method": "r²SCAN", "program": "dft", "energy_above_hull_meV_per_atom": 0, "magnetic_order": "none"}, "notes_on_the_results": {"notes": ["Electrons, whose edge lies at the zone-boundary point k = (0, 0, 0.5): 11.1 mₑ along b, 99 at 8° from c and 490 at 8° from the normal to the bc plane, with a harmonic mean of 29.4. Their density-of-states mass, with all bands and valleys, is 21.6 mₑ. At the edge's own wavevector, the next band lies 0.19 eV higher. Among the states within 0.1 eV of the edge, that vertical distance falls to about 0.12 eV.", "HSE06 puts the conduction bottom at zone-boundary point k = (0.5, 0.5, 0), so the electrons' masses may differ from these.", "The conduction band may be cerium's 4f, which r²SCAN misplaces."], "on_the_method": {"known_error": "We have no test on bands as narrow as its electrons', whose masses depend strongly on the functional, and whose real carriers often hop as small polarons."}}, "run_times": {"this_property": ["r²SCAN single point with band energies, 2 runs (8 atoms, 72 k-points): 10 s (bands at 1 k-point) and 13 s (bands at 109 k-points) on 4 vCPUs (AMD EPYC).", "r²SCAN single point with band energies, 4 runs (8 atoms, 72 k-points): from 6 s (bands at 260 k-points) to 10 s (bands at 294 k-points) on 16 vCPUs (AMD EPYC), summing to 32 s.", "BoltzTraP2, band interpolation and Boltzmann transport (8 atoms, 7 bands, 623 irreducible k-points): 10 s on 4 vCPUs (Intel Xeon).", "Together these used 11 vCPU-minutes."]}}